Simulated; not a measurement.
{"formula": "LuFe2", "space_group": "Fd-3m", "property": "relaxed structure and formation energy", "method": {"name": "r²SCAN", "program": "dft", "known_error": "On magnetic metals in our tests, it missed measured formation enthalpies by 0.08 eV per atom and volumes by 2% on average. Its competing phases and elements may have used one too. Put on one zero, their energies agreed within 0.13 meV per atom in nine of ten, but about one magnetic run in fifty ended in another state."}, "notes": ["A learned potential took the relaxation's first steps, and DFT finished it. No distortion of lower symmetry was looked for, except any that an order of spins or orbitals brings, so the crystal may be unstable against one.", "The hull is built from a list of measured and predicted phases of these elements, in the same method. Most of those were relaxed by a learned potential and then loosely by DFT, which in a few left the potential's cell as it was.", "In our tests the cohesive energies of 22 transition metals missed by 0.4 eV per atom on average, and a compound carries its elements' errors in proportion.", "The states at the Fermi level are averaged over about 0.1 eV.", "r²SCAN puts the magnetic metals Cr, Fe and Co too low in energy beside many of their compounds, so one that has been made can seem unstable, most of all where that element is among its competing phases. In our tests, the formation energies of CoSb, Co₂P, Zr₂Co, HfCo₂, FeGe, FeSi and Cr₃Si lay about 0.1 to 0.2 eV per atom above measured ones, but those of Pt's alloys with Cr or Fe (CrPt₃, FePt, FePt₃ and Fe₃Pt) lay about as far below.", "r²SCAN can give a metal moments that are too large, or that the real one lacks, and can choose the wrong order."], "values": {"formation_energy_eV_per_atom": -0.057, "energy_above_hull_meV_per_atom": 5, "cohesive_energy_eV_per_atom": 4.61, "band_gap_eV": 0.0, "states_at_fermi_level_per_eV_per_atom": 1.01, "unenhanced_sommerfeld_coefficient_mJ_per_K2_per_mol_of_atoms": 2.39, "density_g_per_cm3": 10.14, "volume_Å3_per_atom": 15.64, "magnetic_order": "ferromagnetic", "kind_of_order_is_decided_in_this_method": true, "net_moment_μB_per_formula_unit": 3.72, "dimensions_of_bonding": 3, "is_polar": false, "nearest_neighbours_Å": {"Fe–Fe": 2.55, "Lu–Fe": 2.99}, "neighbours": {"Lu": "12 Fe at 2.99 Å and 4 Lu at 3.12 Å", "Fe": "6 Fe at 2.55 Å and 6 Lu at 2.99 Å [icosahedron]"}, "lowest_mixture_of_other_formulas": [{"formula": "Lu6Fe23", "space_group": "Fm-3m", "share_of_atoms": 0.841, "formation_energy_eV_per_atom": -0.074, "structure_is_from": "the Materials Project"}, {"formula": "Lu", "share_of_atoms": 0.159}], "energy_above_that_mixture_meV_per_atom": 5}, "measured": ["The measured net moment is 2.9 μB per formula unit (quoted by Haldar et al., arXiv:0810.5017, 2008).", "The measured ordered moment of its Fe atoms is 1.7 μB, by neutron diffraction (quoted by Shiotani et al., arXiv:2408.12166, 2024).", "The measured melting point is 1618 K, by thermal analysis (quoted by Konar et al., Journal of Phase Equilibria and Diffusion, 2017).", "The measured standard entropy is 35.8 J/(K·mol of atoms), at 298 K, from the low-temperature heat capacity (quoted by Konar et al., Journal of Phase Equilibria and Diffusion, 2017).", "A measured moment includes the orbital part, which a calculation without spin–orbit coupling leaves out.", "An ordered moment that is measured by neutrons includes the orbital part, and in an antiferromagnet is lowered by zero-point fluctuations of the spins, while a calculated one is the spin within a sphere.", "Measured: saturation moment per atom 0.99 μB (4.2 K, saturation magnetization).", "Measured: saturation moment per atom 0.99 μB (C15)."], "structure": {"origin_choice": 2, "cell": {"a": 7.214}, "sites": [["Lu", "8a", 0.125, 0.125, 0.125], ["Fe", "16d", 0.5, 0.5, 0.5]], "relaxed_in": "r²SCAN", "before_relaxation": {"source": "a calculated one from the Materials Project", "space_group": "Fd-3m", "origin_choice": 2, "cell": {"a": 7.204}, "sites": [["Lu", "8a", 0.125, 0.125, 0.125], ["Fe", "16d", 0.5, 0.5, 0.5]]}}, "notes_on_the_results": {"notes": ["The formation energy is relative to hcp Lu (ferromagnetic in r²SCAN, unlike the real metal; the moments lower it by about 25 meV per atom) and ferromagnetic bcc Fe.", "Another structure of this formula, in space group P6_3/mmc, lies 6 meV per atom above the crystal.", "The relaxed crystal is itself among the listed phases, one from the Materials Project, and the Materials Project or the COD lists a sample in its space group."]}, "run_times": {"relaxation_and_ground_state": ["r²SCAN single point, 2 runs (6 atoms, spin-polarised): 9 s (8×8×8 k-mesh, light settings) and 14 s (5×5×5 k-mesh) on 4 vCPUs (AMD EPYC).", "r²SCAN relaxation (6 atoms, 432 k-points, spin-polarised, 7 steps): 13 s on 4 vCPUs (AMD EPYC).", "r²SCAN relaxation, 2 runs (12 atoms, spin-polarised): 20 s (192 k-points, 6 steps) and 31 s (242 k-points, 7 steps) on 16 vCPUs (AMD EPYC).", "r²SCAN single point, 7 runs: from 4 s (6 atoms, 8×8×8 k-mesh, light settings) to 25 s (12 atoms, 256 k-points, spin-polarised, light settings) on 4 vCPUs (AMD EPYC), summing to 1.8 min.", "r²SCAN single point (12 atoms, 500 k-points, spin-polarised): 17 s on 16 vCPUs (AMD EPYC).", "r²SCAN single point with band energies (6 atoms, 1,024 k-points, bands at 96 k-points, spin-polarised): 17 s on 4 vCPUs (AMD EPYC).", "Together these used 29 vCPU-minutes."]}}